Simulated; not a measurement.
{"formula": "Ba2Eu2BiSbO", "space_group": "I4mm", "property": "plasma frequency and Fermi velocity", "method": {"name": "r²SCAN+rVV10", "program": "The DFT code and BoltzTraP2 26.3.1", "known_error": "In our tests on 28 metals, its plasma frequencies missed the measured ones by 13% in the median and were mostly too high, most of all in the magnets Fe and FeSn, at 1.7 and 2.6 times the measured."}, "notes": ["BoltzTraP2 interpolated the bands from 244 irreducible k-points. The sums over the Fermi surface are at 300 K, without spin–orbit coupling. The plasma frequency is Drude's, unscreened. All electrons are taken to have one mean free path λ, which isn't calculated. Correlations that make electrons heavier are left out.", "These are the figures of the magnetic order that is given, and can change much with that order.", "The remaining notes are on the crystal's structure and ground state.", "r²SCAN can make the volume of a compound of divalent Eu 5% too small."], "caution": "Some of these results are doubtful; see the notes after them.", "values": {"plasma_frequency_eV": 0.51, "rms_fermi_velocity_1e5_m_per_s": 2.38, "resistivity_times_mean_free_path_1e-16_ohm_m2": 572, "lowest_plasma_frequency_eV": 0.33, "highest_plasma_frequency_eV": 0.58, "resistivity_times_mean_free_path_along_best_axis_1e-16_ohm_m2": 489, "resistivity_times_mean_free_path_along_worst_axis_1e-16_ohm_m2": 867, "spin_polarisation_of_current_percent": -50}, "structure": {"cell": {"a": 5.007, "c": 17.887}, "sites": [["Ba", "2a", 0, 0, 0], ["Ba", "2a", 0, 0, 0.3342], ["Eu", "4b", 0, 0.5, 0.1642], ["Bi", "2a", 0, 0, 0.7962], ["Sb", "2a", 0, 0, 0.5365], ["O", "2a", 0, 0, 0.163]], "relaxed_in": "r²SCAN+rVV10", "starting_structure": "a calculated one from the Open Quantum Materials Database"}, "ground_state": {"method": "r²SCAN+rVV10", "program": "dft", "energy_above_hull_meV_per_atom": 0, "magnetic_order": "ferromagnetic", "kind_of_order_is_decided_in_this_method": false}, "notes_on_the_results": {"notes": ["The plasma frequency is 0.58 eV in the ab plane and 0.33 along c, with a root mean square of 0.51.", "The resistivity times λ is 489 × 10⁻¹⁶ Ω m² in the ab plane and 867 along c, with a harmonic mean of 572.", "The mean plasma frequency is 0.26 eV for the majority spin and 0.44 eV for the minority spin, which add in squares. In these sums the two spins have 0.05 and 0.01 states per eV and atom, with root-mean-square velocities of 1.33 and 4.65 × 10⁵ m/s. With one relaxation time, the current's spin polarisation is 50%, in favour of the minority spin.", "r²SCAN+rVV10 puts europium's filled 4f states too high, so the real crystal may be a semiconductor, with no Fermi surface.", "In this method it has few carriers, whose number rests on a slight overlap of the bands, so these figures are only rough.", "The remaining notes are on the crystal's structure and ground state.", "The magnetic order is undecided, since the lowest states are too close to rank with confidence.", "r²SCAN puts europium's filled 4f states too high, which often closes a gap, and then makes its magnetic order unreliable. In that functional the crystal's electrons nearly fill whole bands, so the real one may well be a semiconductor.", "Spin–orbit coupling takes the ground state's density of states at the Fermi level from 0.08 to 0.69 per eV per atom. So large a change may come from a sharp peak, and is then unreliable.", "r²SCAN+rVV10 can choose the wrong magnetic order in a metal."]}, "run_times": {"this_property": ["r²SCAN+rVV10 single point with band energies, 5 runs (7 atoms, 392 k-points, spin-polarised): from 27 s (bands at 46 k-points) to 94 s (bands at 320 k-points) on 16 vCPUs (Intel Xeon), summing to 5.4 min.", "BoltzTraP2, band interpolation and Boltzmann transport, 3 runs (7 atoms, 19 bands): from 5 s (46 irreducible k-points) to 7 s (244 irreducible k-points) on 4 vCPUs (Intel Xeon), summing to 17 s.", "Together these used 88 vCPU-minutes."]}}